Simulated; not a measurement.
{"formula": "Y3AuC", "space_group": "Pnma", "property": "electric field gradients and quadrupole couplings", "method": {"name": "r²SCAN", "program": "dft", "known_error": "These runs use's own PAW data, which differ from the ground state's."}, "notes": ["The gradients are for atoms at rest. Vzz is the tensor's principal value of largest size. A coupling is the size of eQVzz/h, for the isotope's tabulated quadrupole moment Q (Stone, IAEA, INDC(NDS)-0833, 2021). A site's number counts its element's sites in the structure's order.", "Spin–orbit coupling is left out, which can move the gradients at and beside Au. In our tests it moved some heavy elements' by next to nothing, and Bi's in Bi₂Se₃ by over half."], "caution": "Some of these results are doubtful; see the notes after them.", "values": {"sites": {"Y1": {"Vzz_1e21_V_per_m2": -17.8, "asymmetry": 0.25}, "Y2": {"Vzz_1e21_V_per_m2": -17.5, "asymmetry": 0.15}, "Au": {"Vzz_1e21_V_per_m2": -7.99, "asymmetry": 0.68, "Vzz_axis": "at 58° to its shortest bond (to Y)", "isotope": "197Au", "quadrupole_coupling_size_MHz": 106, "highest_NQR_line_MHz": 56.8}, "C": {"Vzz_1e21_V_per_m2": 0.26, "asymmetry": 0.76}}}, "structure": {"cell": {"a": 6.989, "b": 9.579, "c": 6.747}, "sites": [["Y", "4c", 0.0184, 0.25, 0.0904], ["Y", "8d", 0.2109, 0.0463, 0.7066], ["Au", "4c", 0.4465, 0.25, 0.9805], ["C", "4a", 0, 0, 0]], "relaxed_in": "r²SCAN", "starting_structure": "a guess, made by putting other elements into another crystal's structure, and relaxing or resizing it with learned potentials"}, "ground_state": {"method": "r²SCAN", "program": "dft", "energy_above_hull_meV_per_atom": 0, "magnetic_order": "none"}, "notes_on_the_results": {"notes": ["By Löwdin's projections in the DFT code, Au's d orbitals hold 9.56 electrons, and dxy + dx²−y² − (dxz + dyz)/2 − dz² is −0.01, with z along the axis of Vzz. These counts move charge from anions to cations, so they compare only between sites with like neighbours, and to about 0.03 electron. A positive imbalance makes Vzz more positive, but uneven p orbitals, which aren't counted, often outweigh it.", "The gradient at Au is less sure than the known error says. Those of linear gold(I) were 11 to 38% too small, and those of square-planar gold(III) up to 1.9 mm/s off, most of all where the measured one is near zero.", "At Y1, Y2 and C, a coarser mesh of k-points may change the gradient by up to a quarter, or by 0.04 × 10²¹ V/m² where it is small."]}, "run_times": {"this_property": ["r²SCAN single point with electric field gradients (20 atoms, 420 k-points): 4.6 min on 4 vCPUs (Intel Xeon).", "r²SCAN single point with electric field gradients on a coarser k-mesh as a check (20 atoms, 200 k-points): 1.7 min on 4 vCPUs (Intel Xeon).", "r²SCAN single point (20 atoms, 200 k-points): 21 s on 16 vCPUs (AMD EPYC).", "Together these used 31 vCPU-minutes."]}}